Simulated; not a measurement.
{"material": "amorphous Ni₆₈Si₂₇Ta₅", "family": "amorphous metals", "design": {"base": "Ni", "second": "Ta", "second_percent": 5, "third": "Si", "third_percent": 27, "fourth": null, "fourth_percent": 0}, "nominal_atomic_percent": {"Ni": 68.0, "Si": 27.0, "Ta": 5.0}, "method": "One cell of this glass, which learned potentials quenched from the melt and DFT then relaxed. One cell's values scatter about the glass's. So fast a quench leaves more disorder than a real glass has, and the composition may really crystallise or unmix. VASP then calculated the cells in r²SCAN at one k-point, without spin. A cell counts as relaxed if no force is over 0.15 eV/Å. A learned potential proposes how the ions follow a strain, and directions in which it slides are pinned. That can leave one cell's modulus a fifth too high. The moduli are Voigt's averages, an upper bound. Neighbours are counted within the mean of their solid-angle shells, and their means are over the atoms. The mean bond length is over all those pairs. The check against measurements used each kind of bond's median instead, and not this mean. The formation energy is from the elements' crystals and molecules, whose runs had their own cutoff and k-meshes, with no correction.", "check_against_measurements": {"summary": "Against measurements on amorphous metals, this method's mean error, and its root-mean-square error in a change, were: density 3% high and 9% (31 cases); Young's modulus 9% low and 17% (58 cases, and 2 with no value). Over amorphous materials of all sorts, they were 1% high and 2% for 50 bond lengths, and 1% high and 13% for 53 coordination numbers. No formation energy or thermal conductivity was compared. Magnetisations were compared almost only for alloys rich in Fe, Co and Ni. The spins start parallel, so a dilute alloy can keep a moment here and really be no ferromagnet, as Co₄₅Y₅₅ did, with 0.12 T.", "properties": {"density": {"bar": "missed, with an error in a change of 9%, against a bar of 5.5% and 80% for predicting no change", "least_change_taken_as_resolved": "10%"}, "Young's modulus": {"bar": "missed, with an error in a change of 17% (20% among films), against a bar of 11% and 81% for predicting no change", "least_change_taken_as_resolved": "22%"}}}, "atoms_in_the_cell": {"Ni": 69, "Si": 27, "Ta": 6}, "density_g_per_cm3": 8.518, "youngs_modulus_gpa": null, "mean_coordination": 12.118, "mean_bond_length_angstrom": 2.543, "formation_energy_ev_per_atom": -0.375, "bulk_modulus_gpa": null, "shear_modulus_gpa": null, "failures": [], "structure_from_the_learned_potential": {"cubic_cell_side_angstrom": 10.488, "positions_angstrom": {"Ni": [[6.207, 7.086, 4.68], [2.712, 3.576, 0.549], [4.108, 4.773, 7.96], [3.611, 10.235, 6.647], [4.074, 2.429, 7.06], [5.058, 3.872, 10.296], [4.872, 5.848, 3.188], [9.024, 8.036, 1.772], [4.951, 10.321, 8.872], [7.171, 5.505, 6.678], [0.416, 2.679, 1.591], [1.879, 9.541, 1.713], [2.853, 7.847, 0.1], [8.019, 0.891, 9.383], [3.668, 7.021, 4.942], [6.925, 1.82, 3.376], [9.466, 1.446, 3.16], [10.168, 0.51, 0.765], [4.96, 5.01, 5.705], [8.121, 2.001, 1.169], [8.477, 2.466, 7.487], [4.918, 3.13, 3.975], [1.338, 7.139, 6.077], [3.684, 1.778, 9.698], [4.956, 1.869, 1.568], [10.301, 7.73, 4.197], [4.734, 9.133, 4.733], [9.564, 10.151, 4.699], [10.036, 2.363, 5.484], [2.887, 4.666, 4.111], [3.552, 0.255, 3.163], [6.613, 3.827, 1.921], [1.942, 3.227, 5.991], [0.376, 2.69, 7.761], [9.54, 6.551, 6.854], [6.032, 5.722, 8.957], [0.349, 8.732, 10.316], [7.346, 3.364, 9.615], [8.114, 10.203, 2.341], [6.323, 1.448, 7.633], [7.703, 8.137, 6.296], [9.32, 8.529, 8.4], [1.105, 0.61, 6.15], [9.116, 4.376, 0.989], [1.211, 0.8, 3.502], [6.953, 9.07, 8.608], [5.227, 6.375, 0.872], [4.105, 10.112, 0.831], [2.666, 6.75, 8.188], [7.214, 7.592, 0.075], [7.048, 9.943, 4.597], [2.815, 2.596, 2.858], [5.301, 1.066, 5.196], [8.527, 5.953, 4.692], [6.505, 10.213, 0.511], [0.415, 5.034, 4.965], [0.938, 4.796, 2.443], [6.333, 8.329, 2.297], [6.786, 3.165, 5.639], [7.436, 6.121, 2.393], [8.344, 10.436, 6.966], [2.124, 10.228, 9.812], [9.161, 4.768, 8.746], [0.922, 7.279, 1.725], [0.931, 5.055, 7.592], [2.919, 5.848, 1.645], [9.452, 6.648, 10.323], [1.38, 9.071, 7.706], [1.217, 2.023, 9.898]], "Si": [[6.085, 3.728, 7.718], [3.405, 8.795, 8.544], [2.762, 5.379, 6.26], [7.266, 5.333, 0.264], [2.366, 1.205, 1.187], [5.707, 10.459, 2.767], [1.794, 6.624, 3.704], [9.363, 4.304, 6.466], [8.624, 9.446, 10.468], [9.548, 2.683, 9.883], [10.395, 9.557, 2.671], [0.929, 3.052, 3.893], [7.79, 6.897, 8.35], [8.055, 1.381, 5.264], [4.328, 4.089, 2.008], [5.983, 9.876, 6.666], [6.588, 4.808, 4.136], [8.071, 8.124, 3.851], [2.344, 1.079, 7.963], [5.919, 1.678, 9.996], [0.495, 7.053, 8.638], [3.606, 5.678, 9.958], [5.178, 8.406, 10.291], [2.412, 3.489, 8.567], [9.689, 6.072, 2.616], [3.073, 1.508, 5.022], [10.121, 8.812, 6.307]], "Ta": [[8.831, 3.667, 3.414], [10.273, 0.382, 8.542], [3.838, 8.118, 2.519], [0.867, 5.002, 10.372], [5.139, 7.355, 6.987], [2.035, 9.205, 4.737]]}}, "structure_relaxed_by_dft": {"cubic_cell_side_angstrom": 10.474, "positions_angstrom": {"Ni": [[6.2, 7.114, 4.625], [2.653, 3.549, 0.608], [3.954, 4.708, 7.885], [3.663, 10.276, 6.652], [4.024, 2.328, 7.14], [5.004, 3.846, 10.268], [4.867, 5.853, 3.165], [9.049, 8.01, 1.723], [5.041, 10.452, 8.849], [7.129, 5.545, 6.62], [0.364, 2.67, 1.623], [1.867, 9.477, 1.794], [2.902, 7.858, 0.089], [7.906, 0.84, 9.32], [3.648, 7.053, 4.894], [6.944, 1.797, 3.389], [9.447, 1.386, 3.208], [10.155, 0.46, 0.837], [4.954, 5.03, 5.668], [8.096, 2.01, 1.155], [8.559, 2.351, 7.485], [4.957, 3.152, 3.964], [1.335, 7.156, 6.075], [3.646, 1.736, 9.781], [4.942, 1.853, 1.611], [10.293, 7.702, 4.233], [4.714, 9.16, 4.749], [9.526, 10.079, 4.773], [10.019, 2.404, 5.466], [2.883, 4.689, 4.074], [3.559, 0.276, 3.183], [6.584, 3.822, 1.906], [1.996, 3.279, 6.025], [0.416, 2.7, 7.768], [9.53, 6.491, 6.888], [5.89, 5.695, 8.877], [0.328, 8.686, 10.293], [7.303, 3.375, 9.471], [8.12, 10.167, 2.308], [6.336, 1.538, 7.515], [7.728, 8.096, 6.261], [9.19, 8.478, 8.456], [1.167, 0.724, 6.15], [9.103, 4.385, 0.914], [1.216, 0.805, 3.515], [6.786, 8.906, 8.566], [5.219, 6.344, 0.851], [4.077, 10.106, 0.834], [2.754, 6.847, 8.153], [7.216, 7.557, 0.072], [7.042, 9.888, 4.579], [2.818, 2.587, 2.895], [5.337, 1.101, 5.178], [8.523, 5.92, 4.682], [6.464, 10.211, 0.535], [0.419, 5.049, 4.969], [0.959, 4.771, 2.437], [6.358, 8.301, 2.269], [7.008, 3.236, 5.593], [7.477, 6.098, 2.337], [8.29, 10.349, 7.012], [2.062, 10.173, 9.878], [9.236, 4.676, 8.714], [0.89, 7.206, 1.643], [1.031, 5.085, 7.663], [2.909, 5.846, 1.629], [9.409, 6.62, 10.195], [1.506, 9.164, 7.588], [1.157, 1.962, 9.941]], "Si": [[5.97, 3.766, 7.574], [3.469, 8.915, 8.59], [2.741, 5.441, 6.179], [7.204, 5.288, 0.189], [2.319, 1.172, 1.255], [5.712, 10.43, 2.783], [1.785, 6.648, 3.651], [9.289, 4.283, 6.438], [8.581, 9.467, 10.468], [9.487, 2.63, 9.867], [10.371, 9.52, 2.757], [0.943, 3.065, 3.92], [7.746, 6.791, 8.346], [8.051, 1.31, 5.301], [4.304, 4.084, 2.007], [5.985, 9.892, 6.648], [6.588, 4.84, 4.096], [8.098, 8.099, 3.818], [2.33, 1.013, 8.045], [5.92, 1.733, 10.052], [0.549, 7.161, 8.55], [3.592, 5.684, 9.916], [5.187, 8.407, 10.305], [2.393, 3.427, 8.701], [9.694, 6.05, 2.629], [3.118, 1.547, 5.031], [10.107, 8.759, 6.385]], "Ta": [[8.813, 3.634, 3.332], [10.234, 0.343, 8.532], [3.881, 8.123, 2.517], [0.883, 5.102, 10.356], [5.129, 7.398, 6.921], [2.05, 9.219, 4.779]]}}, "notes_on_the_results": {"why_null": "Values of youngs_modulus_gpa, bulk_modulus_gpa and shear_modulus_gpa that aren't known to be sound are left out."}, "run_times": ["melt and quench on the learned potential PET-MAD-S 1.6, 6 runs (98 to 102 atoms): 5,071 to 9,513 s each on 4 vCPUs (AMD EPYC, Intel Xeon).", "r²SCAN relaxation in VASP, 6 runs (98 to 102 atoms): 803 to 2,972 s each on 16 vCPUs (AMD EPYC, Intel Xeon).", "r²SCAN elastic constants in VASP, 6 runs (98 to 102 atoms): 827 to 2,228 s each on 16 vCPUs (AMD EPYC, Intel Xeon)."]}